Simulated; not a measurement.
{"formula": "RhIrGa4", "space_group": "I4_1/amd", "property": "orbital make-up of the electronic states", "method": {"name": "r²SCAN, with Löwdin's projections of the states", "program": "our DFT code", "known_error": "In our tests on 61 crystals, our DFT code and VASP agreed within 0.05 eV on a centre and 1 point on a share nine times in ten, but another choice of orbitals often changes a share by 10 to 60% of itself, and typically moves a centre by 0.1 eV, or by 0.3 for an early metal's d and 0.7 for a metal's p."}, "notes": ["Our DFT code projects the states on free atoms' orbitals, made orthogonal by Löwdin's method, and our own script averages over energy, so counts and shares are approximate.", "A shell's centre is the mean energy of the middle 80% of its filled states, over all its element's atoms, and its marks are the means around their 10% and 90% points. Its count includes its share of the bonds, so a formally empty shell has one too.", "Energies are from the Fermi level, and states are counted down to −12 eV, or −17 for Ga 4s and Ga 4p. A shell may have gaps between its marks, so its centre is a mean and needn't be a level. Weight in a distant band can pull a mark far out, and the centre too.", "Densities of states are of both spins, and are converged to about 5%, except beside narrow peaks and in dips. Those at the Fermi level are averaged over about 0.1 eV, so beside a steep edge they take in its tail.", "The rest of the states lies in shells that aren't named, such as most elements' outer s, or in no orbital, as between the atoms. Most metals' empty p shells aren't projected on, so their neighbours' counts and shares take in part of that weight.", "These states are calculated without spin–orbit coupling, which would split Ir 5d."], "values": {"filled_shells": {"Rh 4d": {"electrons_per_atom": 8.5, "centre_eV": -2.78, "lower_mark_eV": -5.0, "upper_mark_eV": -1.4}, "Ir 5d": {"electrons_per_atom": 8.1, "centre_eV": -2.99, "lower_mark_eV": -5.4, "upper_mark_eV": -1.4}, "Ga 4s": {"electrons_per_atom": 1.1, "centre_eV": -6.94, "lower_mark_eV": -9.6, "upper_mark_eV": -3.0}, "Ga 4p": {"electrons_per_atom": 1.9, "centre_eV": -3.98, "lower_mark_eV": -8.2, "upper_mark_eV": -0.8}}, "states_at_the_fermi_level_per_eV_per_atom": 0.46, "mean_states_per_eV_per_atom_in_ranges_from_the_fermi_level": {"−1.5 to 0 eV": 0.38, "−0.3 to 0 eV": 0.43, "0 to 0.3 eV": 0.45, "0 to 1.5 eV": 0.41}, "shares_at_the_fermi_level_percent": {"Ga 4p": 48, "Rh 4d": 20, "Ir 5d": 20, "Ga 4s": 8, "the rest": 6}, "states_at_the_fermi_level_per_eV_per_atom_of_its_element": {"Rh 4d": 0.55, "Ir 5d": 0.54, "Ga 4s": 0.053, "Ga 4p": 0.33}}, "structure": {"origin_choice": 2, "cell": {"a": 5.86, "c": 11.723}, "sites": [["Rh", "4a", 0, 0.75, 0.125], ["Ir", "4b", 0, 0.25, 0.375], ["Ga", "16f", 0.2489, 0, 0]], "relaxed_in": "r²SCAN", "starting_structure": "a calculated one from the Alexandria database"}, "ground_state": {"method": "r²SCAN", "program": "our DFT code", "energy_above_hull_meV_per_atom": 92, "magnetic_order": "none"}, "notes_on_the_results": {"notes": ["Within 1.5 eV of the Fermi level the density of states, per eV and atom and averaged over about 0.1 eV, is highest (0.48) at +0.05 eV. Within 1.5 eV of the Fermi level it is lowest (0.36) at the upper end of that range."]}, "run_times": {"this_property": ["Our DFT code, r²SCAN single point with density of states (12 atoms, 7×7×7 k-mesh, 13×13×13 k-mesh for the density of states): 28 s on 16 vCPUs (Intel Xeon)."]}}